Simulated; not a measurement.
{"formula": "Ba2MgB6O12", "space_group": "R-3", "property": "Raman spectrum", "method": {"name": "harmonic modes at Γ, from force constants, Born charges and Raman tensors by perturbation theory in r²SCAN, with Placzek's formula for a powder's areas at 532 nm and 300 K, off resonance", "program": "The DFT code, with our own scripts for the modes, their symmetries and their areas", "known_error": "In our tests on 40 insulators, half of 110 measured Raman lines were met within 1.4%, and nine in ten within 7%; the line of largest area was the one that is measured strongest in 8 of 10 crystals (whose spectra we took from memory), and no efficiency was set against a measured one."}, "notes": ["Strongest means of largest area. Widths aren't calculated, and a narrow line may stand taller.", "Only a few kinds of bond are examined in naming a mode's motion, so it may also stretch others.", "The remaining notes are on the crystal's structure and ground state.", "The gap in r²SCAN is typically 20 to 30% too narrow, by our tests."], "caution": "Some of these results are doubtful; see the notes after them.", "structure": {"cell": {"a": 7.079, "c": 16.611}, "sites": [["Ba", "6c", 0, 0, 0.2114], ["Mg", "3a", 0, 0, 0], ["B", "18f", 0.0563, 0.2245, 0.5885], ["O", "18f", 0.005, 0.7674, 0.0794], ["O", "18f", 0.0534, 0.2153, 0.4113]], "relaxed_in": "r²SCAN", "starting_structure": "a measured one from the Crystallography Open Database"}, "values": {"lines_allowed_by_symmetry": 20, "strongest_line_cm-1": 145, "strongest_line_percent_of_area": 16, "strongest_line_efficiency_1e-9_per_cm_per_sr": 18, "total_efficiency_1e-9_per_cm_per_sr": 110, "lines": [{"frequency_cm-1": 97, "symmetry": "Ag", "area_percent_of_strongest": 6, "kinetic_energy_and_motion": "Ba 98%"}, {"frequency_cm-1": 99, "symmetry": "Eg", "area_percent_of_strongest": 7, "kinetic_energy_and_motion": "Ba 89%"}, {"frequency_cm-1": 145, "symmetry": "Eg", "area_percent_of_strongest": 100, "kinetic_energy_and_motion": "O 74%, B 17%; shifts B₃O₆ groups"}, {"frequency_cm-1": 165, "symmetry": "Eg", "area_percent_of_strongest": 47, "kinetic_energy_and_motion": "O 84%"}, {"frequency_cm-1": 166, "symmetry": "Ag", "area_percent_of_strongest": 4, "kinetic_energy_and_motion": "O 75%, B 25%; shifts B₃O₆ groups"}, {"frequency_cm-1": 217, "symmetry": "Ag", "area_percent_of_strongest": 29, "kinetic_energy_and_motion": "O 85%; turns B₃O₆ groups"}, {"frequency_cm-1": 230, "symmetry": "Eg", "area_percent_of_strongest": 75, "kinetic_energy_and_motion": "O 95%; bends B₃O₆ groups"}, {"frequency_cm-1": 321, "symmetry": "Ag", "area_percent_of_strongest": "<1", "kinetic_energy_and_motion": "O 93%; bends B₃O₆ groups"}, {"frequency_cm-1": 411, "symmetry": "Eg", "area_percent_of_strongest": 24, "kinetic_energy_and_motion": "O 98%; bends B₃O₆ groups"}, {"frequency_cm-1": 492, "symmetry": "Eg", "area_percent_of_strongest": 41, "kinetic_energy_and_motion": "O 78%, B 22%; bends B₃O₆ groups"}, {"frequency_cm-1": 600, "symmetry": "Ag", "area_percent_of_strongest": 28, "kinetic_energy_and_motion": "O 67%, B 33%; bends B₃O₆ groups"}, {"frequency_cm-1": 647, "symmetry": "Ag", "area_percent_of_strongest": 92, "kinetic_energy_and_motion": "O 73%, B 27%; bends B₃O₆ groups"}, {"frequency_cm-1": 683, "symmetry": "Eg", "area_percent_of_strongest": 10, "kinetic_energy_and_motion": "B 86%; bends B₃O₆ groups"}, {"frequency_cm-1": 751, "symmetry": "Ag", "area_percent_of_strongest": 1, "kinetic_energy_and_motion": "B 70%, O 30%; bends B₃O₆ groups"}, {"frequency_cm-1": 786, "symmetry": "Ag", "area_percent_of_strongest": 50, "kinetic_energy_and_motion": "O 99%"}, {"frequency_cm-1": 974, "symmetry": "Eg", "area_percent_of_strongest": 1, "kinetic_energy_and_motion": "O 86%; stretches B–O"}, {"frequency_cm-1": 1111, "symmetry": "Ag", "area_percent_of_strongest": "<1", "kinetic_energy_and_motion": "B 51%, O 49%; stretches B–O antisymmetrically"}, {"frequency_cm-1": 1233, "symmetry": "Eg", "area_percent_of_strongest": 16, "kinetic_energy_and_motion": "B 67%, O 33%; stretches B–O"}, {"frequency_cm-1": 1423, "symmetry": "Eg", "area_percent_of_strongest": 12, "kinetic_energy_and_motion": "B 72%, O 28%; stretches B–O"}, {"frequency_cm-1": 1548, "symmetry": "Ag", "area_percent_of_strongest": 97, "kinetic_energy_and_motion": "B 74%, O 26%; stretches B–O"}], "optical_modes_by_where_symmetry_allows_them": {"Raman": "10Ag + 10Eg", "infrared": "10Au + 10Eu"}, "mean_electronic_permittivity": 2.83}, "ground_state": {"method": "r²SCAN", "program": "dft", "energy_above_hull_meV_per_atom": 0, "magnetic_order": "none"}, "notes_on_the_results": {"notes": ["The line at 1548 cm⁻¹ is 97% as strong as the strongest, so a small error could make them change places.", "For the three strongest lines, the sites with at least 15% of the kinetic energy are: O2 (44%), O1 (30%) and B (17%) in the Eg line at 145 cm⁻¹; B (74%) and O1 (26%) in the Ag line at 1548 cm⁻¹; O1 (68%) and B (27%) in the Ag line at 647 cm⁻¹. An element's sites are numbered in the structure's order.", "A separate calculation of its harmonic spectrum, by frozen waves, found no imaginary mode at its own wavevectors."]}, "run_times": {"this_property": ["r²SCAN DFPT Γ-point phonons, permittivity and Born charges with their ground state (21 atoms, 50 k-points, further k-points of its own for the field's response): 28 s on 16 vCPUs (AMD EPYC).", "r²SCAN DFPT Raman tensors and χ⁽²⁾ with their ground state (21 atoms, 3×3×3 k-mesh, further k-points of its own for the field's response): 32 s on 16 vCPUs (AMD EPYC).", "Together these used 16 vCPU-minutes."]}}